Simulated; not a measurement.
{"title": "A matched pair for the selective deposition of HfO₂: Hf(NMe₂)₄, with AcOH as the inhibitor, on oxidised W and on HfO₂", "precursor": "Hf(NMe₂)₄ [tetrakis(dimethylamido)hafnium]", "inhibitor": "AcOH [acetic acid]", "co-reactant": "H₂O [water]", "series": ["Selective deposition: Hf(NMe₂)₄ [tetrakis(dimethylamido)hafnium], after AcOH [acetic acid], on two surfaces. The first is each member in turn, and the second is amorphous HfO₂ with 6.7 OH per nm²", "Selective deposition: Hf(NMe₂)₄ [tetrakis(dimethylamido)hafnium], after each inhibitor, on two surfaces. The first is amorphous WO₃ with 4.1 OH per nm² (a model of tungsten's native oxide), and the second is amorphous HfO₂ with 6.7 OH per nm²"], "method": "Plane-wave PAW DFT, on periodic slabs. Learned potentials quenched any glass and proposed the poses and paths, and r²SCAN+rVV10 refined the lowest, so it gives the structures, bond lengths and charges. The other functionals' energies are single points on those structures, with hybrids only where the slab has a gap. A lower pose or path may exist, and only a few sorts of first reaction were searched. On a layer those were up to three sorts at what is left of the surface, and one attack on the inhibitor.", "known_errors": "Such calculations failed our test of whether they predict a measured selectivity. A kinetic rule, which we fixed beforehand, turned their energies into a call of growth on one surface, on the other, or with no selectivity. It was right for 22 of 50 published cases (44%), where always saying “no selectivity” is right for 25. Of the 25 selective cases it got 6 and had 3 backwards, and it called 9 of the other 25 selective. Where all the functionals agreed it was right for 19 of 38. On 24 further cases it got 11, as does that same guess. This tests the slabs, the energies and that rule together, and says nothing of any one energy's accuracy. The simpler comparisons of rates that are given here weren't tested themselves, and neither they nor the methods' agreement should be read as a forecast of whether or where a film grows. Each surface is one small, ideal patch, which is taken to stay as it is. A rate is that of the most reactive site that was found, however scarce, so a face with few such sites can seem as reactive as one with many. Steps, grain boundaries, dirt, later reactions, the precursor's decomposition in the gas and the growth of nuclei are left out, so a ratio of first steps' rates isn't a film's selectivity. This method's transition states missed our check against measurements: r²SCAN+rVV10 put 18 of 19, mostly of small molecules on silicon and metals, lower against the gas than experiments do, and was off by 0.38 eV on average (76% of their mean size, or 3.7 decades in a rate at 250 °C), and rev-vdW-DF2 by 0.30 eV (59%). A second check judged r²SCAN+rVV10's mean errors by pass marks that we fixed beforehand. Its measurements are mostly of small molecules, and its desorptions mostly of weakly bound ones, near 200 K. The 55 free-energy barriers to desorption from metals were 22% off, mostly too high, which passes, but is no better than guessing one value for all (rev-vdW-DF2 was 30% off, mostly too low, and misses). Without Au and Ag r²SCAN+rVV10's error is 32%, which would miss. The 31 on bare oxides and graphite were 18% off, which passes (rev-vdW-DF2 was 29% off, and misses). The 20 prefactors of desorption were 1.5 decades off, mostly too high, which only just passes, but is no better than guessing one value for all. The 16 free-energy barriers to a first reaction on metals were 26% off, mostly too low, which misses (rev-vdW-DF2 was 26% off, mostly too low, and misses). The 14 free-energy barriers to a layer's decomposition on metals were 51% off, mostly too high, which misses, and is no better than guessing one value for all (rev-vdW-DF2 was 50% off, and misses). The worst was four times too high, in a perfect layer that left its fragments no free site, and 3 more layers gave no value. The 10 chances that a precursor reacts at a collision were 4.2 decades off, too high in 8, which misses, and is no better than guessing one value for all (rev-vdW-DF2 was 4.0 decades off, too high in 8, and misses). About half of those references are our estimates from the dose that saturates a face, whereas the calculation is for its best site. The 12 chances that H₂ or CH₄ reacts at a collision with a metal were 1.6 decades off, too high in 12, which passes (rev-vdW-DF2 was 1.0 decades off, too high in 10, and passes). The 43 full layers' densities were 27% off, which misses. On metals the outcome was right for 42 of 43 molecules that react on heating, and 18 of 27 that leave whole, which misses. Another 5 of its slowest cases hadn't ended. No rate was checked for a precursor of Mo, Ru or Hf, on a native oxide, or for any precursor on a layer.", "definitions": "Energies are electronic ones, in eV, with no zero-point term. A binding energy, a top and a reaction energy count from the surface and the molecule apart, and are negative where they lie lower. A reaction's top is its highest saddle, or what stands in for one, and its products may lie higher still. Its barrier is that top above the whole molecule's bound state, as it's given. No barrier was searched between that state and the gas or a path's start, so the desorption barrier is taken as the binding's size. A reaction's values are those of the site where its path was followed, and its product may lie lower at another. A table of the fastest reaction's rates takes each method's own fastest at each temperature. But on a layer each reaction's way in from the gas was followed too, and gives the top where it's the harder step. A layer's loss counts from the intact layer, with any co-reactant apart. It's that of one of the better-held molecules, so a weaker one may go sooner, and the last ones later. A method that has no value for it is given r²SCAN+rVV10's in the fates. Those and the uptakes are a freshly dosed layer's, before any co-reactant. A star marks what is bound to the surface, and ·H a molecule or ligand that has taken up a hydrogen.", "rates": {"about": "Rates are by transition-state theory, from each named method's energies on r²SCAN+rVV10's structures, with a value for each temperature. The spread is the range of the methods' logarithms. rev-vdW-DF2 and optB88-vdW are close kin, so their agreement shows little. Gases are ideal, with their translation, rigid rotation, symmetry number and spin. Calculated vibrations are r²SCAN+rVV10's harmonic ones, of the whole molecule and of the surface's light atoms that it engages. A small imaginary one counts as real, and any under 50 cm⁻¹ is raised to that. Estimated vibrations come from a rule of ours, which turns a gas's rigid motions into soft vibrations and is fitted to calculated ones, so their prefactors are only typical ones. On 919 calculated states, most of them outside that fit, it misses the free energy's thermal part by 12% on average (about 13-fold in a rate at 280 °C), and by far more with bulky ligands, so it's shifted to match a like calculated state where there is one. For a bulky precursor that is bonded or reacting on an insulator's layer, that shift instead comes from fits of ours to how tightly its structure is held, made on about 4,000 calculated states. With each face left out in turn, they miss those states' thermal part by 5% on average (about threefold in a rate at 250 °C). They're less sure in the most crowded states, and at a top that is no saddle. Every site is taken to cover 0.2 nm², to match the calculated one, to ignore its neighbours and to trap each molecule that strikes it while it's empty. Desorption follows from that by detailed balance. “At once” marks a constant over kT/h, about 10¹³ s⁻¹, where this theory fails and no spread is given. A reaction's rate is how fast an unreacted site is converted for good, if that were its only reaction. A product can fall back until its by-product leaves, or until a further step uses it up, which is assumed to take a second. Only the time that a site spends unreacted is counted, so a rate can exceed that step's. A reaction with no barrier, whose product lies below the bound molecule, is taken straight from the gas, with no wait as that molecule, so its rate is an upper limit. A layer's group that leaves as a molecule counts as lost only once it's in the gas. The rate includes the wait for a molecule, so it can't exceed the collisions, and methods that all reach that limit may still differ on the barrier. Tunnelling, other conformers and a weakly bound molecule's free gliding are left out, so the spread isn't the whole error. These are single steps on an ideal face, and not rates of growth.", "celsius": [150, 250, 350], "pressures_Pa": {"precursor": 10, "inhibitor": 100, "co-reactant": 100}}, "surfaces": {"oxidised W": {"is": "amorphous WO₃ with 4.1 OH per nm² (a model of tungsten's native oxide)", "note": "This is one patch of 1.5 nm² of one glass, whose sites differ from each other and from other patches'. All of its W is W(VI), where a real native oxide has lower oxides and the metal beneath it, which can take or give electrons.", "slab's_band_edges_from_the_vacuum_eV": {"r²SCAN+rVV10": {"highest_filled": -8.19, "lowest_empty": -5.36}, "HSE06-D3(BJ)": {"highest_filled": -8.97, "lowest_empty": -5.14}}}, "HfO₂": {"is": "amorphous HfO₂ with 6.7 OH per nm²", "note": "This is one patch of 1.2 nm² of one glass, whose sites differ from each other and from other patches'.", "slab's_band_edges_from_the_vacuum_eV": {"r²SCAN+rVV10": {"highest_filled": -5.69, "lowest_empty": -1.4}, "HSE06-D3(BJ)": {"highest_filled": -6.39, "lowest_empty": -1.07}}}}, "precursor_on_the_clean_surfaces": {"oxidised W": {"cell": "1.46 nm², 105 atoms before the gas, 1×1 k-points and 540 eV", "doubts": ["Some of these results are doubtful; see the notes after them."], "whole_molecule": {"held_by": "1 bond between its Hf and the face's O and 1 bond between its N and the face's W", "shortest_distances_Å": {"its Hf to the face's O": 2.21, "its N to the face's W": 2.15}, "its_most_stretched_bond": "Hf–N, by 12%", "bader_charge_of_the_bound_molecule_e": 0.33, "binding_energy_eV": {"r²SCAN+rVV10": -1.95, "rev-vdW-DF2": -1.63, "optB88-vdW": -2.04, "HSE06-D3(BJ)": -1.67, "spread": "0.41 eV (21%)"}, "vibrations": "calculated", "desorption": {"log10_rate_constant_per_second": {"r²SCAN+rVV10": [0.3, 4.4, 7.1], "rev-vdW-DF2": [4.1, 7.5, 9.7], "optB88-vdW": [-0.8, 3.5, 6.4], "HSE06-D3(BJ)": [3.7, 7.1, 9.5], "spread": [4.9, 4.0]}}}, "fastest_reaction_by_r²SCAN+rVV10_at_250_C": {"equation": "Hf(NMe₂)₄ → HfC₈H₂₄N₄(H₂)*, with what it took from the face in brackets", "doubts": ["Some of these results are doubtful; see the notes after them."], "sort": "a reaction in which the face's O–H bond parts", "bader_charge_of_the_gas's_atoms_at_its_end_e": 0.83, "reaction_energy_eV": {"r²SCAN+rVV10": -3.5, "optB88-vdW": -3.56, "HSE06-D3(BJ)": -3.72, "ωB97M-V": -3.63}, "vibrations": "calculated", "notes_on_the_results": {"doubts": ["No barrier was found on the path to its product, so its rate is an upper limit."]}}, "log10_rate_of_the_fastest_reaction_per_site_per_second": {"r²SCAN+rVV10": [4.1, 4.1, 4.0], "rev-vdW-DF2": [4.1, 4.1, 3.7], "optB88-vdW": [4.1, 4.1, 4.0], "HSE06-D3(BJ)": [4.1, 4.1, 4.0], "spread": [0.0, 0.0, 0.3]}, "other_reactions": [{"equation": "Hf(NMe₂)₄ → Hf(NMe₂)₃* + NMe₂*", "doubts": ["Some of these results are doubtful; see the notes after them."], "r²SCAN+rVV10": {"reaction_energy_eV": -2.1}, "notes_on_the_results": {"doubts": ["At 250 °C its product mostly falls back.", "Another proposed path, which might be lower, came to nothing in DFT."]}}, {"equation": "O–H* + Hf(NMe₂)₄ → O–Hf(NMe₂)₃* + HNMe₂, with further changes of bonds", "doubts": ["Some of these results are doubtful; see the notes after them."], "notes_on_the_results": {"doubts": ["Its top is a constrained structure, and no saddle.", "A neighbouring proton served, and at the path's end its group hasn't got the reacting group's own in return.", "Bonds other than its own changed too, and the energies include that."]}}], "notes_on_the_results": {"doubts": ["D3's coefficients for W switch near these structures, by a step of about 0.13 eV for each such atom, so HSE06-D3(BJ)'s values are less sure."]}}, "HfO₂": {"cell": "1.19 nm², 105 atoms before the gas, 1×1 k-points and 540 eV", "doubts": ["Some of these results are doubtful; see the notes after them."], "whole_molecule": {"held_by": "1 bond between its Hf and the face's O, 1 bond between its N and the face's Hf and 1 hydrogen bond between its N and the face's H", "shortest_distances_Å": {"its Hf to the face's O": 2.13, "its N to the face's Hf": 2.33, "its N to the face's H": 1.88}, "its_most_stretched_bond": "Hf–N, by 11%", "bader_charge_of_the_bound_molecule_e": 0.07, "binding_energy_eV": {"r²SCAN+rVV10": -2.19, "rev-vdW-DF2": -1.83, "optB88-vdW": -2.14, "HSE06-D3(BJ)": -2.18, "ωB97M-V": -2.24, "spread": "0.41 eV (19%)"}, "vibrations": "calculated", "desorption": {"log10_rate_constant_per_second": {"r²SCAN+rVV10": [-2.5, 2.2, 5.5], "rev-vdW-DF2": [1.7, 5.7, 8.3], "optB88-vdW": [-1.9, 2.7, 5.9], "HSE06-D3(BJ)": [-2.4, 2.3, 5.5], "ωB97M-V": [-3.2, 1.7, 5.0], "spread": [4.9, 4.0]}}}, "fastest_reaction_by_r²SCAN+rVV10_at_250_C": {"equation": "O–H* + Hf(NMe₂)₄ → O–Hf(NMe₂)₃* + HNMe₂", "doubts": ["Some of these results are doubtful; see the notes after them."], "sort": "exchange of its NMe₂ with the face's O–H", "lengths_at_its_top_Å": {"O–H, parting": 1.1, "H–N, forming": 1.5, "Hf–O, forming": 2.56}, "barrier_eV": {"r²SCAN+rVV10": 0.13, "rev-vdW-DF2": 0.16, "optB88-vdW": 0.12, "HSE06-D3(BJ)": 0.13, "ωB97M-V": 0.11, "spread": "0.05 eV (38%)"}, "desorption_barrier_of_the_by_product_eV": {"r²SCAN+rVV10": 1.08, "rev-vdW-DF2": 0.94, "optB88-vdW": 1.08, "HSE06-D3(BJ)": 0.92, "ωB97M-V": 1.17, "spread": "0.25 eV (23%)"}, "vibrations": "calculated and estimated", "notes_on_the_results": {"doubts": ["Another proposed path, which might be lower, came to nothing in DFT."]}}, "other_reactions": [{"equation": "Hf(NMe₂)₄ → HfC₈H₂₄N₄(H)*, with what it took from the face in brackets", "no_result": "DFT followed it, but its top, its product or its rate was unsound, so its values are left out. As calculated it wasn't clearly faster than those that are given, though it might be."}, {"equation": "Hf(NMe₂)₄ → Hf(NMe₂)₃* + NMe₂*", "no_result": "DFT followed it, but its top, its product or its rate was unsound, so its values are left out. As calculated it wasn't clearly faster than those that are given, though it might be."}], "notes_on_the_results": {"doubts": ["The face has rearranged under the bound molecule, in that 1 of its Hf–O bonds parted. The binding includes that, and no barrier to it was searched for."]}}}, "inhibitor_on_the_clean_surfaces": {"oxidised W": {"cell": "1.46 nm², 105 atoms before the gas, 1×1 k-points and 540 eV", "doubts": ["Some of these results are doubtful; see the notes after them."], "whole_molecule": {"held_by": "2 hydrogen bonds between its O and the face's H and 1 hydrogen bond between its H and the face's O", "shortest_distances_Å": {"its O to the face's H": 1.64, "its H to the face's O": 1.75}, "bader_charge_of_the_bound_molecule_e": 0.05, "binding_energy_eV": {"r²SCAN+rVV10": -1.14, "rev-vdW-DF2": -1.04, "optB88-vdW": -1.19, "HSE06-D3(BJ)": -0.98, "ωB97M-V": -1.08, "spread": "0.21 eV (18%)"}, "vibrations": "calculated", "desorption": {"log10_prefactor_per_second_at_250_C": 17.7, "log10_rate_constant_per_second": {"r²SCAN+rVV10": [5.2, 7.6, 9.2], "rev-vdW-DF2": [6.4, 8.6, 10.0], "optB88-vdW": [4.6, 7.1, 8.8], "HSE06-D3(BJ)": [7.1, 9.2, 10.5], "ωB97M-V": [6.0, 8.2, 9.7], "spread": [2.5, 2.1, 1.7]}}}, "fastest_reaction_by_r²SCAN+rVV10_at_250_C": {"equation": "OH* + AcOH → OAc* + H₂O", "doubts": ["Its top is the highest structure on the lowest way through all that DFT's search calculated, and may be no true saddle.", "Some of these results are doubtful; see the notes after them."], "sort": "condensation of its O–H with the face's O–H group", "lengths_at_its_top_Å": {"O–H, parting": 1.32, "H–O, forming": 1.11, "W–O, forming": 2.21}, "barrier_eV": {"r²SCAN+rVV10": 1.48, "rev-vdW-DF2": 1.47, "optB88-vdW": 1.5, "HSE06-D3(BJ)": 1.57, "ωB97M-V": 1.63, "spread": "0.16 eV (11%)"}, "top_eV": {"r²SCAN+rVV10": 0.34, "rev-vdW-DF2": 0.43, "optB88-vdW": 0.31, "HSE06-D3(BJ)": 0.59, "ωB97M-V": 0.55, "spread": "0.28 eV (82%)"}, "reaction_energy_with_the_by_product_in_the_gas_eV": {"r²SCAN+rVV10": -0.18, "rev-vdW-DF2": -0.17, "optB88-vdW": -0.26, "HSE06-D3(BJ)": -0.13, "ωB97M-V": -0.18, "spread": "0.13 eV (72%)"}, "vibrations": "calculated", "log10_prefactor_per_second_at_250_C": 12.4, "notes_on_the_results": {"doubts": ["An approximate top stands in for its transition state, so its rate is rough."]}}, "log10_rate_of_the_fastest_reaction_per_site_per_second": {"r²SCAN+rVV10": [-2.3, -3.5, -2.9], "rev-vdW-DF2": [-4.0, -4.3, -3.6], "optB88-vdW": [-3.2, -3.2, -2.7], "HSE06-D3(BJ)": [-5.0, -5.8, -4.9], "ωB97M-V": [-4.6, -4.6]}, "other_reactions": [{"equation": "AcOH → OAc* + H*, by O–H scission", "doubts": ["Some of these results are doubtful; see the notes after them."], "r²SCAN+rVV10": {"reaction_energy_eV": -0.91}, "notes_on_the_results": {"doubts": ["At 250 °C its product mostly falls back.", "Its saddle is DFT's version of a proposed path's top, and wasn't joined to the reactants and the product, so a higher one may lie on the way."]}}], "notes_on_the_results": {"doubts": ["D3's coefficients for W switch near these structures, by a step of about 0.13 eV for each such atom, so HSE06-D3(BJ)'s values are less sure."]}}, "HfO₂": {"cell": "1.19 nm², 105 atoms before the gas, 1×1 k-points and 540 eV", "whole_molecule": {"held_by": "1 bond between its O and the face's Hf and 1 hydrogen bond between its H and the face's O", "shortest_distances_Å": {"its O to the face's Hf": 2.34, "its H to the face's O": 1.51}, "its_most_stretched_bond": "O–H, by 7%", "bader_charge_of_the_bound_molecule_e": -0.03, "binding_energy_eV": {"r²SCAN+rVV10": -1.33, "rev-vdW-DF2": -1.14, "optB88-vdW": -1.29, "HSE06-D3(BJ)": -1.31, "ωB97M-V": -1.31, "spread": "0.19 eV (14%)"}, "vibrations": "calculated", "desorption": {"log10_prefactor_per_second_at_250_C": 17.5, "log10_rate_constant_per_second": {"r²SCAN+rVV10": [2.5, 7.3], "rev-vdW-DF2": [4.8, 7.2, 8.9], "optB88-vdW": [3.0, 5.8, 7.7], "HSE06-D3(BJ)": [2.8, 5.6, 7.5], "ωB97M-V": [2.7, 5.6, 7.5]}}}, "fastest_reaction_by_r²SCAN+rVV10_at_250_C": {"equation": "OH* + AcOH → OAc* + H₂O", "sort": "condensation of its O–H with the face's O–H group", "lengths_at_its_top_Å": {"O–H, parting": 1.2, "H–O, forming": 1.23, "Hf–O, forming": 2.49}, "barrier_eV": {"r²SCAN+rVV10": 0.17, "rev-vdW-DF2": 0.2, "optB88-vdW": 0.23, "HSE06-D3(BJ)": 0.21, "ωB97M-V": 0.27, "spread": "0.10 eV (59%)"}, "reaction_energy_with_the_by_product_in_the_gas_eV": {"r²SCAN+rVV10": -0.66, "rev-vdW-DF2": -0.55, "optB88-vdW": -0.63, "HSE06-D3(BJ)": -0.63, "ωB97M-V": -0.67, "spread": "0.12 eV (18%)"}, "desorption_barrier_of_the_by_product_eV": {"r²SCAN+rVV10": 0.53, "rev-vdW-DF2": 0.41, "optB88-vdW": 0.46, "HSE06-D3(BJ)": 0.51, "ωB97M-V": 0.46, "spread": "0.12 eV (23%)"}, "vibrations": "calculated and estimated", "log10_prefactor_per_second_at_250_C": 13.1}, "other_reactions": [{"equation": "AcOH → OAc* + H*, by O–H scission", "notes_on_the_results": {"doubts": ["No barrier was found.", "At 250 °C its product mostly falls back."]}}]}}, "inhibitor_layers": {"oxidised W": {"form": "a layer of C₂H₃O₂ from AcOH, held by O–W bonds, in place of some of the face's OH (AcOH + OH* → C₂H₃O₂* + H₂O)", "doubts": ["Some of these results are doubtful; see the notes after them."], "molecules_in_the_cell": 5, "molecules_per_nm2": 3.4, "height_Å": 2.2, "bonds_to_the_face": {"O–W": {"for_each_molecule": 1.0, "mean_Å": 1.91}}, "hydrogen_bonds": {"the face's O–H to its O": {"for_each_molecule": 0.2, "mean_Å": 1.33}}, "share_of_the_face_hidden_from_above": 0.59, "widest_opening_from_above_Å": 6.4, "widest_opening_with_one_missing_Å": 6.0, "face's_protons_left_in_the_cell": {"O–H": 1}, "energy_of_adding_the_first_eV": {"r²SCAN+rVV10": -0.18, "rev-vdW-DF2": -0.17, "optB88-vdW": -0.26, "HSE06-D3(BJ)": -0.12, "ωB97M-V": -0.18, "spread": "0.14 eV (78%)"}, "loss_by_heat": {"equation": "C₂H₃O₂* + H* → AcOH", "doubts": ["Some of these results are doubtful; see the notes after them."], "top_eV": {"r²SCAN+rVV10": 0.8, "rev-vdW-DF2": 0.76, "optB88-vdW": 0.77, "HSE06-D3(BJ)": 0.86, "ωB97M-V": 0.83, "spread": "0.10 eV (12%)"}, "reaction_energy_with_the_by_product_in_the_gas_eV": {"r²SCAN+rVV10": 1.48, "rev-vdW-DF2": 1.29, "optB88-vdW": 1.44, "HSE06-D3(BJ)": 1.33, "ωB97M-V": 1.52, "spread": "0.23 eV (16%)"}, "vibrations": "calculated", "log10_rate_per_molecule_per_second": {"r²SCAN+rVV10": [0.6, 3.9, 6.0], "rev-vdW-DF2": [2.8, 6.7], "optB88-vdW": [1.1, 4.3, 6.3], "HSE06-D3(BJ)": [2.3, 4.6, 5.9], "ωB97M-V": [0.1, 3.6, 5.7]}, "notes_on_the_results": {"doubts": ["One of its bonds parts where no saddle was located, so its saddle is that of another stage.", "D3's coefficients for W switch near these structures, by a step of about 0.13 eV for each such atom, so HSE06-D3(BJ)'s values are less sure.", "The step C₂H₃O₂* + H* → AcOH uses up a cell's 1 remaining acidic H, so by itself it can take at most 1 of its 5 molecules, and only thins the layer.", "The layer is crowded, in that its weakest molecule gains 0.4 eV less than a lone one in r²SCAN+rVV10. Any one molecule's loss can relieve that, so a fast loss may only thin the layer."]}}, "loss_by_H₂O": {"equation": "C₂H₃O₂* + H₂O → AcOH + OH*", "doubts": ["Some of these results are doubtful; see the notes after them."], "top_eV": {"r²SCAN+rVV10": 0.86, "rev-vdW-DF2": 0.95, "optB88-vdW": 0.9, "HSE06-D3(BJ)": 0.95, "spread": "0.09 eV (10%)"}, "vibrations": "calculated", "log10_rate_per_molecule_per_second": {"r²SCAN+rVV10": [-9.4, -7.3, -5.9], "rev-vdW-DF2": [-10.4, -8.1, -6.6], "optB88-vdW": [-9.8, -7.7, -6.2], "HSE06-D3(BJ)": [-10.5, -8.2, -6.6], "spread": [1.1, 0.9, 0.7]}, "notes_on_the_results": {"doubts": ["A stretch of its way has no located saddle, and a higher one may lie there.", "Bonds other than its own changed too, and the energies include that.", "D3's coefficients for W switch near these structures, by a step of about 0.13 eV for each such atom, so HSE06-D3(BJ)'s values are less sure.", "The layer is crowded, in that its weakest molecule gains 0.4 eV less than a lone one in r²SCAN+rVV10. Any one molecule's loss can relieve that, so a fast loss may only thin the layer."]}}, "notes_on_the_results": {"doubts": ["By r²SCAN+rVV10 this form wouldn't be taken up in 100 s at 100 Pa and then stay for a second, between 100 and 300 °C, so the layer may not form.", "The layer that we call full hides 59% of the face, not counting the face's own groups, and has an opening 6.4 Å wide. Molecules in another form might fill that.", "D3's coefficients for W switch near these structures, by a step of about 0.13 eV for each such atom, so HSE06-D3(BJ)'s values are less sure."]}}, "HfO₂": {"height_Å": 2.2, "bonds_to_the_face": {"C–Hf": {"for_each_molecule": 0.2, "mean_Å": 2.74}, "O–Hf": {"for_each_molecule": 2.4, "mean_Å": 2.26}}, "share_of_the_face_hidden_from_above": 0.95, "widest_opening_with_one_missing_Å": 1.4, "energy_of_adding_the_first_eV": {"r²SCAN+rVV10": -0.66, "rev-vdW-DF2": -0.55, "optB88-vdW": -0.63, "HSE06-D3(BJ)": -0.63, "ωB97M-V": -0.67, "spread": "0.12 eV (18%)"}, "loss_by_H₂O": {"equation": "C₂H₃O₂* + H₂O → AcOH + OH*", "doubts": ["Where a top has no imaginary vibration, its softest one is taken as the reaction's.", "Some of these results are doubtful; see the notes after them."], "vibrations": "calculated", "log10_rate_per_molecule_per_second": {"r²SCAN+rVV10": [-5.6, -4.2, -3.2], "rev-vdW-DF2": [-6.4, -4.9, -3.8], "optB88-vdW": [-5.7, -4.3], "HSE06-D3(BJ)": [-6.5, -5.0, -3.9], "ωB97M-V": [-6.0, -4.5, -3.5]}, "notes_on_the_results": {"doubts": ["Another proposed path, which might be lower, came to nothing in DFT.", "Its top has no imaginary vibration among the atoms that were moved, so it's very flat, or needs more of the face to move.", "The layer is crowded, in that its weakest molecule gains 0.8 eV less than a lone one in r²SCAN+rVV10. Any one molecule's loss can relieve that, so a fast loss may only thin the layer."]}}, "notes_on_the_results": {"doubts": ["At 200 °C, with the inhibitor at 100 Pa and what it gives off at 0.1 Pa, this layer's free energy is about 0.3 eV a cell above that of a layer of 7 molecules, by r²SCAN+rVV10 and a lone molecule's thermal terms. So it would fill only with more of the inhibitor, or less of that gas."]}}}, "precursor_on_a_full_layer": {"oxidised W": "It isn't given here, since this layer isn't shown to stay at any of these temperatures, by any of the methods.", "HfO₂": {"cell": "1.19 nm², with 145 atoms in the slab and its layer, 1×1 k-points and a cutoff of 540 eV", "whole_molecule": {"held_by": "bonding of its Hf to an inhibitor's O", "shortest_distances_Å": {"its Hf to an inhibitor's O": 2.33}, "height_of_its_Hf_above_the_undisturbed_layer's_highest_heavy_atom_Å": 1.8, "bader_charge_of_the_bound_molecule_e": 0.0, "binding_energy_eV": {"r²SCAN+rVV10": -1.04, "rev-vdW-DF2": -0.87, "optB88-vdW": -1.19, "HSE06-D3(BJ)": -1.01, "ωB97M-V": -1.14, "spread": "0.32 eV (31%)"}, "vibrations": "estimated", "desorption": {"log10_prefactor_per_second_at_250_C": 20.9, "log10_rate_constant_per_second": {"r²SCAN+rVV10": [9.7, 11.8, "at once"], "rev-vdW-DF2": [11.7, "at once", "at once"], "optB88-vdW": [7.9, 10.4, 12.1], "HSE06-D3(BJ)": [10.1, 12.2, "at once"], "ωB97M-V": [8.6, 10.9, 12.5], "spread": [3.8, null, null]}}}, "reactions": "The layer leaves no site for exchange of its NMe₂ with the face's O–H. The layer leaves no site for a reaction in which the face's O–H bond parts. The clean face's reaction Hf(NMe₂)₄ → Hf(NMe₂)₃* + NMe₂* wasn't searched here. The products of an attack at the O that anchors the inhibitor, with a ligand going to the face's Hf didn't keep their bonds as DFT relaxed them."}}, "precursor_on_a_layer_with_one_molecule_missing": {"oxidised W": "It isn't given here, since this layer isn't shown to stay at any of these temperatures, by any of the methods."}, "comparison": {"about": "These are calculated steps on ideal slabs, and no forecast of whether or where a film grows, even where the methods agree. A rule that we built on such steps called 22 of 50 published cases of selective deposition rightly (44%), where always saying “no selectivity” gets 25. What follows comes from the same states as the rates above. The precursor's uptake is how often an empty site gains it for at least a second. Where the bound molecule stays that long, every collision is assumed to count, less any that a calculated saddle before that state turns back. Otherwise it's the collisions times the chance of its likeliest reaction that leaves its central atom there. It has a range where a product can fall back or carry that atom off, or where the whole molecule, if it ignored its neighbours, would fill most sites but leaves within a second, as the further step that uses that state up takes a second or no time. Where r²SCAN+rVV10 has a by-product leave within that second, its calculated exit is the further step, and gives no range. By our own criterion the inhibitor stays where a lone molecule takes the layer's form within 100 s at 100 Pa, and then can't return to the gas within a second. A form that loses an H to a metal, or an acidic one to a bare metallic nitride's N or a metal's adsorbed O (whose hop to the metal is assumed), stays instead unless it's over 0.2 eV uphill in free energy, with that H adsorbed or gone as H₂ at 0.1 Pa, and always where we lack the H's energy. The layer is then taken to be complete, unless heat removes one of its molecules, or takes one over the top of a scission on a metal (other than a β hydrogen's), within a second, which may only thin it, and the precursor then has no rate. Nor has it where a form that wouldn't last crosses such a top, or loses one of two fragments other than H, sooner than it returns to the gas. Otherwise, where no form stays the surface is taken to be clean, though a few molecules may still break there, and where only another form does, whose layer wasn't calculated, the precursor has no rate. A layer is full by our own cut-off on what a further molecule gains, and a missing molecule's site is as it was before the inhibitor came. Further bonds, cross-links and reactions of a molecule's leftover ligands are left out, and only a few sorts of loss were searched. A form that has given off a by-product is assumed not to return, though on a hydroxylated oxide it might, by taking a neighbouring OH's proton.", "the_inhibitor's_fate": {"oxidised W": {"r²SCAN+rVV10": ["reacts too slowly to stay", "reacts too slowly to stay", "reacts too slowly to stay"], "rev-vdW-DF2": ["reacts too slowly to stay", "reacts too slowly to stay", "reacts too slowly to stay"], "optB88-vdW": ["reacts too slowly to stay", "reacts too slowly to stay", "reacts too slowly to stay"], "HSE06-D3(BJ)": ["reacts too slowly to stay", "reacts too slowly to stay", "reacts too slowly to stay"], "ωB97M-V": ["reacts too slowly to stay", "reacts too slowly to stay", "reacts too slowly to stay"]}, "HfO₂": {"note": "These leave out its decomposition, which has no calculated rate.", "r²SCAN+rVV10": ["stays but may not fill its layer", "stays but may not fill its layer", "stays but may not fill its layer"], "rev-vdW-DF2": ["stays but may not fill its layer", "stays but may not fill its layer", "stays but may not fill its layer"], "optB88-vdW": ["stays", "stays", "stays"], "HSE06-D3(BJ)": ["stays but may not fill its layer", "stays but may not fill its layer", "stays but may not fill its layer"], "ωB97M-V": ["stays but may not fill its layer", "stays but may not fill its layer", "stays"]}}, "log10_of_the_precursor's_uptake_on_oxidised W_over_that_on_HfO₂": {"without the inhibitor": {"r²SCAN+rVV10": [0.0, 0.0, 0.0], "rev-vdW-DF2": [0.0, 0.0, -0.2], "optB88-vdW": [0.0, 0.0, 0.0], "HSE06-D3(BJ)": [0.0, 0.0, 0.0], "spread": [0.0, 0.0, 0.2]}}, "at_250_C": {"the inhibitor": "By r²SCAN+rVV10, on oxidised W the inhibitor reacts too slowly to stay, and on HfO₂ it stays but may not fill its layer. On oxidised W the inhibitor would react in about 10^3.5 s, so a longer dose or a slightly lower barrier would leave some of it. On oxidised W the inhibitor's own barrier is rough, as its top is no saddle. On HfO₂ the full layer's free energy is about 0.3 eV a cell above that of 7 of its 8 molecules, with its by-product at 0.1 Pa, so it may not fill. On HfO₂ no rate is given for the layer's loss by heat. The film's own surface is like HfO₂, so in this model further doses of the inhibitor would fare on the film as they do there.", "without the inhibitor": "By r²SCAN+rVV10, on oxidised W the precursor is taken up by reacting (Hf(NMe₂)₄ → HfC₈H₂₄N₄(H₂)*, with what it took from the face in brackets), at about 10^4 s⁻¹. On oxidised W DFT didn't search for a barrier on the way to that path's start, so the rate may be too high. On HfO₂ the precursor is taken up by reacting (O–H* + Hf(NMe₂)₄ → O–Hf(NMe₂)₃* + HNMe₂), at about 10^4 s⁻¹. Its calculated uptake is within tenfold on the two by all 4 methods. It's over 1 s⁻¹ on both by all 4 methods."}}, "run_times": {"about": "Measured hours of all the calculations that this pair draws on, most of which other records share. A card is a GPU.", "programs": ["dft", "dft", "PET-MAD-S 1.6.0", "simple-dftd3 1.7"], "r²SCAN+rVV10": {"core_hours": 834.88, "card_hours": 0.01}, "rev-vdW-DF2": {"core_hours": 31.25}, "optB88-vdW": {"core_hours": 30.66}, "HSE06-D3(BJ)": {"core_hours": 35.36, "card_hours": 0.42}, "ωB97M-V": {"core_hours": 113.76, "card_hours": 0.85}, "searches, and other runs": {"core_hours": 596.35, "card_hours": 0.42}}}